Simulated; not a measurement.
{"formula": "AgAl3As2Se2", "space_group": "P-4m2", "property": "large polarons", "method": {"name": "r²SCAN, by Fröhlich's model and Feynman's solution of it, from the band masses, the Born charges and the vibrations at Γ", "program": "dft", "known_error": "In our tests on six simple semiconductors and halides, the electrons' coupling lay within 20% of the value that follows from measurements in five (listed by Devreese, arXiv:cond-mat/0004497) and was half of it in CuCl (whose measured phonon we took from memory), and holes, edges of d or f bands and compounds of Pb, Bi or Po weren't tested."}, "notes": ["Spin–orbit coupling is left out. Where the edge is made of the p, d or f levels of As or Se, it can change a mass severalfold, and the other values change with the mass.", "Masses are in electron masses, at the polar phonons' energy from each band edge, and α is the Fröhlich coupling. The model leaves out short-range forces, which can trap a carrier whatever its α.", "The remaining notes are on the crystal's structure and ground state.", "r²SCAN puts Cu's and Ag's filled d levels too high, so such a compound's gap is typically 0.6 to 1.1 eV too narrow, and can close."], "values": {"electron_frohlich_coupling": 0.265, "electron_polaron_binding_meV": 10, "electron_polaron_mass_m_e": 0.17, "hole_frohlich_coupling": 0.608, "hole_polaron_binding_meV": 23, "hole_polaron_mass_m_e": 1.0, "mean_longitudinal_polar_phonon_meV": 38}, "structure": {"cell": {"a": 3.989, "c": 11.963}, "sites": [["Ag", "1a", 0, 0, 0], ["Al", "1d", 0, 0, 0.5], ["Al", "2f", 0.5, 0.5, 0.2622], ["As", "2g", 0, 0.5, 0.3806], ["Se", "2g", 0, 0.5, 0.8536]], "relaxed_in": "r²SCAN", "starting_structure": "a calculated one, made by putting other elements into a structure from the Materials Project or the Crystallography Open Database and relaxing it with the learned potential PET-OMat"}, "ground_state": {"method": "r²SCAN", "program": "dft", "energy_above_hull_meV_per_atom": 18, "magnetic_order": "none"}, "notes_on_the_results": {"notes": ["ε∞ is 7.05 and ε₀ is 9.22, and 1/ε∞ − 1/ε₀, as a mean over directions, is 0.0334. The longitudinal polar modes that screen most lie between 17 and 50 meV.", "Electrons, at Γ: the conductivity mass is 0.17, and α uses ⟨√m⟩² = 0.17. Summed over the polar modes, α is 0.26, and with a mean phonon of 38 meV the length √(ħ/2mω) is 24.6 Å. The polaron is bound by 10.1 meV, and its mass is 0.17.", "Holes, at Γ: the conductivity mass is 0.89, and α uses ⟨√m⟩² = 0.87, over 2 bands. Summed over the polar modes, α is 0.61, and with a mean phonon of 38 meV the length √(ħ/2mω) is 10.7 Å. The polaron is bound by 23.3 meV, and its mass is 1.0. By direction and band, the masses run from about 0.17 to 5.5 or more, so one mass stands for them only roughly."]}, "run_times": {"this_property": ["r²SCAN DFPT Γ-point phonons, permittivity and Born charges with their ground state (8 atoms, 100 k-points, further k-points of its own for the field's response): 30 s on 16 vCPUs (AMD EPYC).", "r²SCAN single point with band energies (8 atoms, 50 k-points, bands at 49 k-points): 14 s on 4 vCPUs (AMD EPYC).", "Together these used 8.9 vCPU-minutes."]}}